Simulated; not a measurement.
{"formula": "NaInTaCl6", "space_group": "P-31c", "property": "electric field gradients and quadrupole couplings", "method": {"name": "r²SCAN+rVV10", "program": "dft", "known_error": "In our tests on 74 crystals, none a known magnet or with a U, 83 quadrupole couplings lay typically 10% from the measured ones, but small ones can be far off, and in four salts with nearly degenerate d orbitals Fe's Mössbauer splittings were mostly 1.6 to 3 times too large."}, "notes": ["The gradients are for atoms at rest. Vzz is the tensor's principal value of largest size. A coupling is the size of eQVzz/h, for the isotope's tabulated quadrupole moment Q (Stone, IAEA, INDC(NDS)-0833, 2021).", "Spin–orbit coupling is left out, which can move the gradients at and beside In and Ta. In our tests it moved some heavy elements' by next to nothing, and Bi's in Bi₂Se₃ by over half.", "The remaining notes are on the crystal's structure and ground state.", "Without a U, the gap in r²SCAN+rVV10 of a compound with moments on an open d shell can be several times too narrow.", "The magnetic orders were compared without spin–orbit coupling, which is strong on Ta, and can change which is lowest.", "r²SCAN+rVV10 can choose the wrong magnetic order, or give one to a crystal that really has none."], "caution": "The crystal's structure or ground state is in some doubt; see the notes after the results.", "structure": {"cell": {"a": 6.852, "c": 12.59}, "sites": [["Na", "2c", "1/3", "2/3", 0.25], ["In", "2b", 0, 0, 0], ["Ta", "2d", "2/3", "1/3", 0.25], ["Cl", "12i", 0.0379, 0.3914, 0.6376]], "relaxed_in": "r²SCAN+rVV10", "starting_structure": "a calculated one from the Alexandria database"}, "values": {"sites": {"Na": {"Vzz_1e21_V_per_m2": 0.28, "asymmetry": 0.25, "isotope": "23Na", "quadrupole_coupling_size_MHz": 0.706, "highest_NQR_line_MHz": 0.357}, "In": {"Vzz_1e21_V_per_m2": -1.25, "asymmetry": 0.74, "isotope": "115In", "quadrupole_coupling_size_MHz": 23.3, "highest_NQR_line_MHz": 3.7}, "Ta": {"Vzz_1e21_V_per_m2": 25.1, "asymmetry": 0.07, "isotope": "181Ta", "quadrupole_coupling_size_MHz": 1921, "highest_NQR_line_MHz": 411}, "Cl": {"Vzz_1e21_V_per_m2": 9.22, "asymmetry": 0.28, "Vzz_axis": "towards a neighbouring Ta", "isotope": "35Cl", "quadrupole_coupling_size_MHz": 18.2, "highest_NQR_line_MHz": 9.23}}}, "ground_state": {"method": "r²SCAN+rVV10", "program": "dft", "energy_above_hull_meV_per_atom": 99, "magnetic_order": "ferromagnetic", "kind_of_order_is_decided_in_this_method": false}, "notes_on_the_results": {"notes": ["By Löwdin's projections, Cl's p orbital along the axis of Vzz holds 1.70 electrons, and the two across it 1.88 each on average. These counts move charge from anions to cations, so they compare only between sites with like neighbours, and to about 0.03 electron. In our tests an imbalance of under 0.2 electron followed the gradient poorly.", "The gradients are those of the magnetic state, whose order, uneven filling of the orbitals or slight distortion can give a site a gradient or an asymmetry that the structure's symmetry forbids. Where it makes a site's atoms differ, the largest is given. Vzz runs from +8.41 to +9.22 at Cl. An NQR line leaves out the hyperfine field of that order, which would split it.", "The remaining notes are on the crystal's structure and ground state.", "The magnetic order is undecided, since the lowest states are too close to rank with confidence.", "The gap depends on the order: in r²SCAN+rVV10 and on the same k-points, another state, with opposed spins and no net moment, has a gap that is 0.23 eV wider.", "A distortion to a lower symmetry strains the crystal by up to 0.9% and shifts atoms by up to 0.03 Å, which is averaged out in the structure that is given."]}, "run_times": {"this_property": ["r²SCAN+rVV10 single point with electric field gradients (18 atoms, 75 k-points, spin-polarised): 60 s on 16 vCPUs (Intel Xeon).", "r²SCAN+rVV10 single point (18 atoms, 75 k-points, spin-polarised): 60 s on 16 vCPUs (Intel Xeon).", "Together these used 32 vCPU-minutes."]}}